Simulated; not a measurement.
{"formula": "Ce2PdGa10", "space_group": "I4/mmm", "property": "orbital make-up of the electronic states", "method": {"name": "r²SCAN, with Löwdin's projections of the states", "program": "our DFT code", "known_error": "In our tests on 61 crystals, our DFT code and VASP agreed within 0.05 eV on a centre and 1 point on a share nine times in ten, but another choice of orbitals often changes a share by 10 to 60% of itself, and typically moves a centre by 0.1 eV, or by 0.3 for an early metal's d and 0.7 for a metal's p."}, "notes": ["Our DFT code projects the states on free atoms' orbitals, made orthogonal by Löwdin's method, and our own script averages over energy, so counts and shares are approximate.", "A shell's centre is the mean energy of the middle 80% of its filled states, over all its element's atoms, and its marks are the means around their 10% and 90% points. Its count includes its share of the bonds, so a formally empty shell has one too.", "Energies are from the Fermi level, and states are counted down to −12 eV, or −17 for Ce 5d, Ga 4s and Ga 4p. A shell may have gaps between its marks, so its centre is a mean and needn't be a level. Weight in a distant band can pull a mark far out, and the centre too.", "Densities of states are of both spins, and are converged to about 5%, except beside narrow peaks and in dips. Those at the Fermi level are averaged over about 0.1 eV, so beside a steep edge they take in its tail.", "The rest of the states lies in shells that aren't named, such as most elements' outer s, or in no orbital, as between the atoms. Most metals' empty p shells aren't projected on, so their neighbours' counts and shares take in part of that weight.", "The d shell of Ce is wide enough to take in part of the neighbours' states, so its weight in the filled states and at the Fermi level can be too high.", "These states are calculated without spin–orbit coupling, which would split Ce 4f.", "The remaining notes are on the crystal's structure and ground state.", "r²SCAN leaves the 4f electron of trivalent Ce at the Fermi level, which can make an insulator a metal. A partly filled 4f shell has several states in r²SCAN, and a calculation can end in one that is up to 0.1 eV per atom above the lowest.", "r²SCAN can give a metal moments that are too large, or that the real one lacks, and can choose the wrong order."], "caution": "The crystal's structure or ground state is in some doubt; see the notes after the results.", "structure": {"cell": {"a": 4.388, "c": 26.006}, "sites": [["Ce", "4e", 0, 0, 0.1443], ["Pd", "2a", 0, 0, 0], ["Ga", "4d", 0, 0.5, 0.25], ["Ga", "4e", 0, 0, 0.3024], ["Ga", "4e", 0, 0, 0.3953], ["Ga", "8g", 0, 0.5, 0.0513]], "relaxed_in": "r²SCAN", "starting_structure": "a calculated one from the Materials Project"}, "values": {"filled_shells": {"Ce 5d": {"electrons_per_atom": 2.0, "centre_eV": -2.87, "lower_mark_eV": -7.7, "upper_mark_eV": -0.6}, "Ce 4f": {"electrons_per_atom": 1.2, "centre_eV": -0.54, "lower_mark_eV": -1.5, "upper_mark_eV": -0.3}, "Pd 4d": {"electrons_per_atom": 9.2, "centre_eV": -4.14, "lower_mark_eV": -5.8, "upper_mark_eV": -2.6}, "Ga 4s": {"electrons_per_atom": 1.0, "centre_eV": -6.97, "lower_mark_eV": -10.2, "upper_mark_eV": -2.5}, "Ga 4p": {"electrons_per_atom": 2.1, "centre_eV": -3.75, "lower_mark_eV": -8.5, "upper_mark_eV": -0.9}}, "states_at_the_fermi_level_per_eV_per_atom": 0.28, "mean_states_per_eV_per_atom_in_ranges_from_the_fermi_level": {"−1.5 to 0 eV": 0.42, "−0.3 to 0 eV": 0.28, "0 to 0.3 eV": 0.3, "0 to 1.5 eV": 1.25}, "shares_at_the_fermi_level_percent": {"Ga 4p": 42, "Ce 4f": 23, "Ce 5d": 15, "Ga 4s": 15, "Pd 4d": 3, "the rest": 3}, "states_at_the_fermi_level_per_eV_per_atom_of_its_element": {"Ce 5d": 0.27, "Ce 4f": 0.42, "Pd 4d": 0.095, "Ga 4s": 0.054, "Ga 4p": 0.15}}, "ground_state": {"method": "r²SCAN", "program": "our DFT code", "energy_above_hull_meV_per_atom": 0, "magnetic_order": "antiferromagnetic", "kind_of_order_is_decided_in_this_method": false}, "notes_on_the_results": {"notes": ["Within 1.5 eV of the Fermi level the density of states, per eV and atom and averaged over about 0.1 eV, is highest (2.81) at +1.40 eV. Within 1.5 eV of the Fermi level it is lowest (0.25) at −0.05 eV.", "The remaining notes are on the crystal's structure and ground state.", "The magnetic order is undecided, since the lowest states are too close to rank with confidence.", "A distortion to a lower symmetry strains the crystal by up to 0.7% and shifts atoms by up to 0.02 Å, which is averaged out in the structure that is given."]}, "run_times": {"this_property": ["Our DFT code, r²SCAN single point with density of states (26 atoms, 256 k-points, 1,800-point k-mesh for the density of states, spin-polarised): 36 min on 16 vCPUs (AMD EPYC)."]}}